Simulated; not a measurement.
{"material": "amorphous Ga₈Te₈₀S₁₂", "nominal_atomic_percent": {"Ga": 8.0, "S": 12.0, "Te": 80.0}, "how_its_cells_were_made": "A learned potential (a NEP) cooled 6 melts of about 100 atoms (starting temperature 1200 K) at 0.7 K/ps, under 0.3 GPa, and another, PET-MAD, annealed them. VASP, in r²SCAN+rVV10 without spin, then relaxed each glass's atoms and volume at 0 K. The melts were cooled under a load, which was chosen to bring six trial glasses near their measured densities. So fast a quench leaves more disorder than a real glass has, and the composition may really crystallise or unmix.", "caution": "Some of these results are doubtful; see the notes after them.", "cell": "Number 5 of 6. One cell's values scatter about the glass's.", "atoms_in_the_cell": {"Ga": 8, "S": 12, "Te": 80}, "structure": {"method": "A learned potential's quench, last relaxed in r²SCAN+rVV10 by our DFT code.", "cubic_cell_side_angstrom": 15.137, "positions_angstrom": {"Ga": [[0.71, 4.94, 6.56], [11.47, 7.7, 7.48], [12.51, 4.97, 7.69], [12.23, 7.76, 10.4], [2.36, 1.58, 7.6], [13.86, 2.05, 6.51], [15.08, 7.42, 8.22], [9.15, 9.32, 9.59]], "S": [[9.83, 9.21, 7.4], [1.38, 8.21, 9.82], [0.87, 7.21, 6.16], [0.18, 1.15, 7.96], [11.1, 6.12, 9.22], [13.09, 0.15, 5.4], [14.5, 3.75, 5.15], [12.21, 6.33, 5.92], [14.63, 5.16, 8.6], [13.27, 8.79, 8.6], [10.62, 9.05, 11.29], [11.98, 2.79, 7.63]], "Te": [[2.07, 1.0, 3.65], [13.97, 8.43, 14.68], [9.98, 9.06, 3.95], [11.9, 13.08, 3.36], [2.87, 11.94, 11.21], [6.02, 13.74, 11.81], [13.04, 0.24, 11.87], [11.23, 5.59, 2.33], [10.84, 12.32, 10.21], [13.26, 10.36, 4.84], [7.39, 7.08, 12.91], [4.56, 10.57, 7.63], [12.4, 0.38, 14.93], [0.31, 6.73, 3.18], [7.74, 11.97, 5.54], [6.83, 10.0, 3.82], [1.37, 10.41, 13.03], [11.11, 14.88, 9.07], [15.12, 2.55, 2.57], [11.65, 11.73, 6.84], [14.28, 11.88, 9.99], [8.16, 11.73, 9.9], [14.8, 10.1, 2.02], [4.27, 11.13, 4.17], [6.86, 7.72, 6.84], [13.91, 2.67, 10.84], [13.61, 13.78, 7.23], [3.7, 14.86, 6.29], [4.91, 13.4, 2.73], [10.85, 9.51, 1.3], [4.82, 10.25, 14.38], [5.01, 5.4, 13.39], [7.04, 8.8, 15.06], [0.23, 13.77, 11.69], [3.18, 0.91, 10.08], [13.59, 6.64, 12.36], [7.48, 14.03, 3.76], [7.34, 1.12, 8.02], [4.09, 7.93, 6.81], [5.24, 14.24, 8.55], [4.29, 5.11, 10.7], [4.41, 0.46, 13.21], [0.13, 1.49, 15.03], [2.53, 8.27, 2.63], [9.89, 6.1, 15.09], [8.21, 4.51, 10.51], [7.29, 13.22, 15.1], [9.02, 6.49, 3.8], [1.44, 2.86, 11.38], [9.14, 3.5, 14.51], [10.2, 2.59, 4.77], [4.28, 3.09, 1.62], [6.4, 4.43, 5.98], [5.82, 5.4, 1.46], [1.15, 13.69, 2.77], [13.43, 4.11, 0.26], [4.66, 6.76, 3.58], [5.07, 9.98, 10.33], [11.32, 0.47, 2.35], [0.34, 11.93, 5.76], [8.89, 3.79, 6.94], [6.05, 1.99, 4.6], [1.93, 14.39, 0.15], [8.24, 0.27, 11.76], [12.45, 10.91, 13.85], [13.88, 12.3, 0.64], [0.36, 5.92, 0.45], [9.58, 13.78, 13.62], [8.17, 2.8, 2.93], [2.85, 3.24, 14.31], [3.03, 8.23, 13.33], [9.3, 14.62, 6.97], [9.8, 12.04, 1.71], [3.03, 4.03, 7.11], [10.2, 3.27, 12.0], [1.54, 11.45, 8.54], [5.87, 2.84, 10.33], [6.12, 0.6, 0.44], [1.15, 6.47, 11.43], [6.99, 7.7, 9.66]]}}, "density": {"method": "The volume that VASP's r²SCAN+rVV10 gave after the learned potential's quench.", "known_error": "It was about 4% under the measured density in 32 chalcogenide glasses and films.", "g_per_cm3": 5.34}, "thermal_conductivity": {"method": "Calculated by the harmonic theory of Allen and Feldman, in r²SCAN+rVV10 without spin, by our plane-wave PAW DFT code. That relaxed the cell's atoms again at its volume, to 0.003 eV/Å, and found its force constants by perturbation theory, at 420 eV and Γ. They were interpolated to 4×4×4 wavevectors. The long-ranged forces of the Born charges are left out in this cell, where the filled and empty levels at that k-point, which may be a defect's, lie within 0.5 eV, and the levels there are smeared by 0.05 eV. A mode's diffusivity sums its couplings to the others by the heat flux, and we gave that sum's delta function a Gaussian's standard deviation of 0.28 meV, which is four spacings of the lower half of the modes. The modes have Bose–Einstein statistics, and the structure is frozen at every temperature. Anharmonicity, the long free paths of sound waves, any electrons' heat and a film's interfaces are left out.", "known_error": "It usually reads low, and it failed its check on changes. For about 35 chalcogenide glasses and films at room temperature, it gave a median of about 0.75 of the measured value, and 0.6 to 1.15 for eight in ten. Most bulk selenides read about 0.7, as did Ge₂Sb₂Te₅, the best-measured film, while one laboratory's films and two Te-rich glasses mostly read high. It followed the changes among bulk Ge–Ga–Se glasses, but among like tellurides it did worse than assuming none. Other temperatures are unchecked, and many such glasses soften or crystallise below 600 K.", "cautions": ["Some of these results are doubtful; see the notes after them."], "at_300_k_w_per_m_k": 0.134, "along_x_y_and_z_at_300_k_w_per_m_k": [0.139, 0.133, 0.13], "by_temperature_w_per_m_k": {"100 K": 0.126, "150 K": 0.131, "200 K": 0.133, "250 K": 0.134, "300 K": 0.134, "400 K": 0.135, "500 K": 0.135, "600 K": 0.135}, "notes_on_the_results": {"cautions": ["In this cell, some interpolated modes away from Γ are imaginary, and are left out."]}}, "notes_on_the_results": {"caution": ["Some or all of this glass's cells have partly unmixed, into domains about as wide as a cell. So the values can depend on the cell's size, and needn't be a uniform glass's. "]}, "run_times": ["r²SCAN+rVV10 relaxation, perturbation theory and Allen–Feldman sums in our DFT code (100 atoms): 4,509 s on 16 vCPUs (AMD EPYC)."]}